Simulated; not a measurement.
{"property": "energy of a planar fault in a random alloy", "host": "ZnO", "host_structure": "wurtzite", "alloy": "Zn(1−x)Mg(x)O at x = 0.167", "fault": "I2 stacking fault on (0 0 0 1)", "series": ["The I2 stacking fault on (0 0 0 1) in wurtzite Zn(1−x)Mg(x)O"], "definition": "The energy is the excess over the same cell before it slips, for each unit of area. It's the mean over six planes, each slipped in turn in its three directions, with no atoms changing places, and so with no segregation. The alloy is taken as random, in the host's structure, and needn't be stable so.", "method": "r²SCAN, with plane waves and PAW, in a leaning periodic cell of 144 atoms with no vacuum, and one fault in its 16 Å. The cell is a special quasirandom one of our own making, with as many guests in each plane, annealed so that their pairs, and the changes in those on slipping, are near a random alloy's. Its volume and c/a and atoms were relaxed. After each slip the atoms and the cell's height relaxed again. The plane waves faded out smoothly about a cutoff of 540 eV, with Gaussian smearing of 0.02 eV, and energies are taken to zero width. It was relaxed on 2×2×1 k-points, and its energy is on 3×3×2. The DFT code's search for lower electronic states ran on each final structure, and included magnetic ones. HSE06 and PBEsol repeated every slip as single points on r²SCAN's structures, at 510 and 510 eV. The structures were scaled by 0.999 for PBEsol, which brings the pure host to that functional's own volume. HSE06 took the coarser mesh, and its energies add r²SCAN's change from that to the finer one. There is no spin–orbit coupling, and no vibration or temperature. r²SCAN took 3 such cells, from different seeds, and the energy is their mean. The other methods took the first alone, and add r²SCAN's change from that to the mean. The details below are the first's.", "known_errors": "The changes from the pure host missed their check against six measured alloys, of Cu, Ag, Ni and Ge. All fell, as measured, but five fell too far, and the median error was 91% (19 mJ/m²). In Cu that can take the energy below zero, where the measured ones stay positive. The one semiconductor was GeSi, whose measured change is within its own error. Real alloys needn't be random. Denser k-meshes moved three metallic alloys' energies by about 2 mJ/m² or less, which is up to a third of a small one. Six pure metals in this short cell were within 3 mJ/m² of their own records, which is 16% for Ag. Dilute cells from different seeds can be alike, and then understate the error.", "fault_energy_mJ_per_m2": {"r2SCAN": 87.3, "HSE06": 100, "PBEsol": 71.3}, "agreement": "The methods agree on the sign. They span 28.7, or 33% of their mean size.", "by_cell_r2SCAN_mJ_per_m2": [87.4, 87.2, 87.3], "by_slip_mJ_per_m2": {"r2SCAN": [87.3, 86.3, 90.2, 85.9, 88.7, 87.4, 86.5, 86.5, 86.4, 86.6, 87.2, 87.2, 89.7, 88.2, 86.5, 86.6, 86.5, 89.3], "HSE06": [100, 99.1, 104, 98.8, 102, 100, 99.7, 99.7, 99.6, 99.8, 100, 100, 103, 101, 99.4, 99.3, 99.2, 102], "PBEsol": [71.3, 70.0, 74.8, 69.5, 72.9, 71.3, 70.3, 70.4, 70.3, 70.6, 71.1, 71.2, 74.0, 72.2, 70.1, 70.3, 70.1, 73.6]}, "standard_deviation_of_single_slips_r2SCAN_mJ_per_m2": 1.3, "at_the_fault_r2SCAN": {"on_the_coarser_mesh_mJ_per_m2": 87.8, "expansion_along_the_normal_ang": 0.035, "bonds_across_a_plane": {"Mg–O": {"count": 6.0, "mean_ang": 1.967}, "O–Zn": {"count": 30.0, "mean_ang": 1.975}}}, "before_the_slip_r2SCAN": {"a_ang": 3.24, "c_ang": 5.197, "a_over_the_host's": 1.0013, "bonds_in_the_cell": {"Mg–O": {"count": 48.0, "mean_ang": 1.964}, "O–Zn": {"count": 240.0, "mean_ang": 1.974}}, "mean_bader_charges_e": {"Zn": 1.28, "Mg": 1.74, "O": -1.36}, "cell_ang": [[9.719, -5.611, 0.0], [0.0, 11.223, 0.0], [0.0, 0.0, 15.591]], "atoms_ang": ["Zn 1.613 0.929 0.317", "Zn 3.255 3.744 0.314", "Zn 4.873 0.929 0.307", "Zn 6.470 3.748 0.312", "Zn 8.096 0.947 0.307", "Zn -0.023 9.360 0.313", "Mg 1.611 6.570 0.303", "Zn 3.240 -1.873 0.315", "Mg 4.868 6.552 0.301", "Zn 6.492 -1.874 0.303", "Zn 8.099 -4.679 0.313", "Zn 0.001 3.733 0.313", "O 1.624 0.943 2.295", "O 3.236 3.733 2.294", "O 4.867 0.937 2.286", "O 6.477 3.740 2.290", "O 8.106 0.934 2.287", "O -0.011 9.355 2.293", "O 1.618 6.541 2.278", "O 3.241 -1.865 2.301", "O 4.858 6.544 2.272", "O 6.486 -1.879 2.284", "O 8.093 -4.684 2.293", "O 0.006 3.737 2.293", "Mg 3.252 1.866 2.892", "Zn 4.853 4.677 2.909", "Zn 6.488 1.866 2.910", "Zn 8.090 4.673 2.929", "Zn 0.006 7.485 2.915", "Zn 1.606 -0.928 2.907", "Zn 3.240 7.476 2.914", "Zn 4.878 -0.931 2.902", "Zn 6.471 -3.748 2.915", "Zn 8.103 -0.942 2.904", "Zn -0.010 1.864 2.911", "Mg 1.623 4.675 2.892", "O 3.243 1.865 4.864", "O 4.851 4.674 4.891", "O 6.482 1.877 4.891", "O 8.090 4.676 4.910", "O 0.012 7.478 4.895", "O 1.629 -0.943 4.888", "O 3.232 7.485 4.892", "O 4.864 -0.933 4.883", "O 6.475 -3.737 4.891", "O 8.107 -0.925 4.886", "O -0.001 1.871 4.898", "O 1.625 4.684 4.861", "Zn 1.628 0.929 5.504", "Zn 3.224 3.728 5.507", "Zn 4.862 0.936 5.504", "Zn 6.461 3.740 5.531", "Zn 8.102 0.948 5.514", "Zn 0.003 9.353 5.507", "Mg 1.627 6.535 5.500", "Mg 3.254 -1.871 5.486", "Zn 4.851 6.548 5.504", "Zn 6.488 -1.858 5.502", "Zn 8.091 -4.668 5.522", "Zn 0.015 3.752 5.502", "O 1.615 0.937 7.483", "O 3.229 3.739 7.487", "O 4.857 0.929 7.483", "O 6.475 3.746 7.514", "O 8.104 0.943 7.499", "O 0.000 9.359 7.490", "O 1.628 6.550 7.468", "O 3.248 -1.875 7.459", "O 4.856 6.544 7.488", "O 6.483 -1.873 7.483", "O 8.111 -4.680 7.499", "O 0.006 3.743 7.481", "Zn 3.237 1.863 8.103", "Zn 4.840 4.676 8.120", "Zn 6.467 1.865 8.114", "Mg 8.102 4.677 8.100", "Zn 0.023 7.489 8.111", "Zn 1.638 -0.940 8.094", "Zn 3.239 7.487 8.115", "Zn 4.858 -0.944 8.107", "Zn 6.483 -3.748 8.099", "Zn 8.106 -0.938 8.099", "Mg 0.004 1.881 8.089", "Zn 1.614 4.692 8.113", "O 3.238 1.871 10.083", "O 4.851 4.675 10.105", "O 6.487 1.869 10.093", "O 8.091 4.665 10.075", "O -0.002 7.476 10.090", "O 1.626 -0.933 10.076", "O 3.237 7.486 10.092", "O 4.862 -0.937 10.083", "O 6.478 -3.751 10.083", "O 8.101 -0.940 10.080", "O 0.003 1.868 10.060", "O 1.609 4.682 10.091", "Zn 1.616 0.936 10.707", "Zn 3.220 3.741 10.711", "Zn 4.862 0.937 10.699", "Mg 6.471 3.735 10.693", "Mg 8.100 0.922 10.685", "Zn 0.008 9.355 10.696", "Zn 1.619 6.553 10.723", "Zn 3.241 -1.865 10.709", "Zn 4.853 6.553 10.720", "Zn 6.485 -1.880 10.695", "Zn 8.111 -4.682 10.700", "Zn -0.007 3.726 10.707", "O 1.613 0.929 12.684", "O 3.234 3.734 12.692", "O 4.858 0.940 12.683", "O 6.479 3.755 12.662", "O 8.099 0.939 12.657", "O -0.004 9.355 12.679", "O 1.624 6.543 12.706", "O 3.243 -1.867 12.686", "O 4.863 6.536 12.704", "O 6.483 -1.863 12.677", "O 8.100 -4.686 12.679", "O -0.004 3.742 12.686", "Zn 3.229 1.863 13.309", "Mg 4.856 4.657 13.294", "Zn 6.485 1.886 13.288", "Mg 8.098 4.670 13.289", "Zn -0.007 7.485 13.301", "Zn 1.618 -0.945 13.306", "Zn 3.250 7.492 13.318", "Zn 4.864 -0.929 13.303", "Zn 6.490 -3.729 13.295", "Zn 8.099 -0.920 13.304", "Zn -0.009 1.871 13.300", "Zn 1.616 4.661 13.322", "O 3.240 1.865 15.293", "O 4.860 4.690 15.264", "O 6.479 1.878 15.270", "O 8.090 4.680 15.259", "O -0.004 7.490 15.281", "O 1.615 -0.941 15.287", "O 3.242 7.477 15.298", "O 4.864 -0.940 15.282", "O 6.482 -3.743 15.278", "O 8.106 -0.928 15.281", "O -0.001 1.867 15.280", "O 1.621 4.691 15.307"]}, "run_times": ["r²SCAN relaxation of the perfect crystal, in the DFT code (4 atoms): 13 s on 8 vCPUs (AMD EPYC).", "r²SCAN relaxation and single point of the perfect alloy, in the DFT code, 3 runs (144 atoms): 597 to 707 s each on 16 vCPUs (AMD EPYC).", "r²SCAN relaxation and single point of the alloy, slipped on one plane, in the DFT code, 54 runs (144 atoms): 336 to 1,653 s each on 16 vCPUs (AMD EPYC, AMD EPYC 9755, Intel Xeon).", "HSE06 single points on r²SCAN's structures, in the DFT code (144 atoms): 5,685 s on 32 vCPUs (Intel Xeon).", "PBEsol search for the perfect crystal's volume, in the DFT code (4 atoms): 4 s on 8 vCPUs (AMD EPYC).", "PBEsol single points on r²SCAN's structures, in the DFT code, 19 runs (144 atoms): 189 to 605 s each on 16 vCPUs (AMD EPYC, AMD EPYC 9755, Intel Xeon)."]}